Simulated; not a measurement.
{"formula": "Ca3Fe2Si3O12", "space_group": "Ia-3d", "property": "relaxed structure and ground state", "method": {"name": "r²SCAN0", "program": "dft", "in_general": "The crystal is relaxed with density functional theory in a plane-wave PAW code, using r²SCAN0, a hybrid of r²SCAN with a quarter of exact exchange, with spin. DFT starts from a learned potential's guess (PET-MAD or PET-OMat) where that lies near the starting structure, and from the starting structure too where the guess goes far. A few collinear magnetic orders are tried wherever a moment survives, and the relaxation keeps the starting symmetry unless such an order lowers it. All this is at 0 K, for perfectly ordered crystals, without zero-point energy, spin–orbit coupling, a Hubbard U or long-range dispersion forces. Here r²SCAN relaxes each crystal first and searches its magnetic orders. r²SCAN0 then relaxes it again on a coarser k-mesh, and its energy is corrected to the usual mesh by the change that r²SCAN shows between the two. In HSE06, where we tested it, that leaves an error of about 2 meV per atom in an insulator, and up to 20 in a metal. Where both functionals give a crystal no moments and a gap of over 0.15 eV, and r²SCAN shows that the coarser mesh displaces its structure, that is corrected in the same way."}, "structure": {"cell": {"a": 12.001}, "sites": [["Ca", "24c", 0.125, 0, 0.25], ["Fe", "16a", 0, 0, 0], ["Si", "24d", 0.375, 0, 0.25], ["O", "96h", 0.0395, 0.0484, 0.6555]], "relaxed_in": "r²SCAN0", "starting_structure": "a measured one from the Crystallography Open Database", "before_relaxation": {"space_group": "Ia-3d", "cell": {"a": 12.064}, "sites": [["Ca", "24c", 0.125, 0, 0.25], ["Fe", "16a", 0, 0, 0], ["Si", "24d", 0.375, 0, 0.25], ["O", "96h", 0.0393, 0.0486, 0.6554]]}}, "values": {"volume_Å3_per_atom": 10.8, "density_g_per_cm3": 3.91, "formation_energy_eV_per_atom": -3.039, "band_gap_eV": 5.51, "least_direct_gap_eV": 5.51, "magnetic_order": "antiferromagnetic", "net_spin_moment_μB_per_formula_unit": 0.0, "largest_atomic_spin_moment_μB": 4.17}, "measured": ["Measured at an unlisted temperature: a = 12.064 Å (Pilati et al., Acta Crystallographica B, 1996; COD 2101484). The relaxed volume is 1.6% smaller. In the measured cell, the relaxed fractional coordinates put every atom within 0.01 Å of its measured place."], "notes_on_the_results": {"notes": ["Relaxed Ca₃Fe₂Si₃O₁₂: space group Ia-3d, 80 atoms in the primitive cell, 10.80 Å³ per atom, 3.91 g/cm³", "Neighbours: Ca has 8 O (4 at 2.35 and 4 at 2.49 Å). Fe has 6 O at 2.01 Å [FeO₆ octahedron]. Si has 4 O at 1.64 Å [SiO₄ tetrahedron, angles 102 to 113°]. O has 1 Si at 1.64 Å, 1 Fe at 2.01 Å (Si–O–Fe 134°) and 2 Ca at 2.35 and 2.49 Å. The shortest Ca–Si distance is 3.00 Å, Ca–Fe 3.35 Å, Fe–Si 3.35 Å, Ca–Ca 3.67 Å and Si–Si 3.67 Å.", "Formation energy: −3.039 eV per atom, from fcc Ca (space group Fm-3m), ferromagnetic bcc Fe (space group Im-3m), Si (space group Fd-3m) and O₂ molecules.", "Magnetism: antiferromagnetic, with no net moment. Spins are opposed in half of the Fe–Fe pairs at 5.20 Å and in 2/3 at 6.00 Å. The moments within atomic spheres, whose radii are about 0.4 of each atom's shortest bond and so grow with it, are Fe ±4.17, O ±0.08 μB. r²SCAN searched the magnetic orders from 15 collinear starts, and its best with opposed spins was then relaxed in r²SCAN0, as were parallel spins. In r²SCAN0 it lies 7.8 meV per Fe below them. The hybrid's coarser k-mesh shifts r²SCAN's own difference between the two by 11 meV per Fe, and may shift the hybrid's by much of that. So that difference isn't given as the energy between orders. In r²SCAN itself, the best order with opposed spins lies 10.1 meV per Fe below parallel spins.", "r²SCAN had relaxed the crystal to 10.98 Å³ per atom.", "Band gap (r²SCAN0): 5.51 eV, direct, at Γ. On this structure r²SCAN's gap is 2.01 eV, and direct."]}, "run_times": {"this_calculation": ["The learned potential PET-OMat, first guess at the structure, which DFT may not use (80 atoms): 8 s on 4 vCPUs (Intel Xeon).", "r²SCAN single point, 21 runs (80 atoms, spin-polarised): from 12 s (2×2×2 k-mesh, light settings) to 4.6 min (4×4×4 k-mesh) on 16 vCPUs, summing to 17 min.", "r²SCAN single point, 3 runs (80 atoms): from 14 s (2×2×2 k-mesh, light settings) to 27 s (2 k-points, spin-polarised) on 4 vCPUs (AMD EPYC), summing to 65 s.", "r²SCAN relaxation (80 atoms, 3×3×3 k-mesh, spin-polarised, 5 steps): 46 s on 16 vCPUs (Intel Xeon).", "r²SCAN0 single point, 2 runs (80 atoms, 2 k-points, spin-polarised): 49 to 64 s each on 16 vCPUs (AMD EPYC).", "r²SCAN0 single point (80 atoms, 2×2×2 k-mesh, spin-polarised): 1.7 min on 32 vCPUs (Intel Xeon).", "PBEsol+U single point (80 atoms, 2×2×2 k-mesh, spin-polarised): 15 s on 16 vCPUs (AMD EPYC).", "PBEsol+U single point (80 atoms, 2×2×2 k-mesh, spin-polarised): 26 s on 4 vCPUs (AMD EPYC).", "r²SCAN0 single point, 2 runs (80 atoms, 2 k-points, spin-polarised): 12 to 13 min each on 16 vCPUs (Intel Xeon).", "r²SCAN0 relaxation, 2 runs (80 atoms, 2 k-points, spin-polarised, 5 steps): 95 s to 3.8 min each on 16 vCPUs.", "r²SCAN single point with band energies, 2 runs (80 atoms, 4×4×4 k-mesh, spin-polarised): 58 s (bands at 13 k-points) and 84 s (bands at 14 k-points) on 16 vCPUs.", "Together these used 15 vCPU-hours."]}}